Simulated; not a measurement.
{"formula": "Sc4Ag3Ga", "space_group": "P4/mmm", "property": "relaxed structure and formation energy", "method": {"name": "r²SCAN", "program": "dft", "known_error": "On alloys and other crystals with few anions or none in our tests, it missed measured formation enthalpies by 0.05 eV per atom and volumes by 1.5% on average. Its competing phases and elements may have used one too. Put on one zero, their energies agreed within 0.13 meV per atom in nine of ten, but about one magnetic run in fifty ended in another state."}, "notes": ["A learned potential took the relaxation's first steps, and DFT finished it. No distortion of lower symmetry was looked for, except any that an order of spins or orbitals brings, so the crystal may be unstable against one.", "The hull is built from a list of measured and predicted phases of these elements, in the same method. Most of those were relaxed by a learned potential and then loosely by DFT, which in a few left the potential's cell as it was.", "In our tests the cohesive energies of 22 transition metals missed by 0.4 eV per atom on average, and a compound carries its elements' errors in proportion.", "The states at the Fermi level are averaged over about 0.1 eV.", "A label such as Sc1 counts that element's sites, in the structure's order.", "The formation energy is relative to hcp Sc (ferromagnetic in r²SCAN, unlike the real metal; the moments lower it by about 40 meV per atom), fcc Ag and α-Ga.", "Our list of phases has no other structure of this formula, so none was compared."], "values": {"formation_energy_eV_per_atom": -0.37, "energy_above_hull_meV_per_atom": 19, "cohesive_energy_eV_per_atom": 3.81, "band_gap_eV": 0.0, "states_at_fermi_level_per_eV_per_atom": 0.69, "unenhanced_sommerfeld_coefficient_mJ_per_K2_per_mol_of_atoms": 1.63, "density_g_per_cm3": 6.06, "volume_Å3_per_atom": 19.62, "magnetic_order": "none", "dimensions_of_bonding": 3, "is_polar": false, "nearest_neighbours_Å": {"Sc–Ga": 2.91, "Sc–Ag": 2.94}, "neighbours": {"Sc1": "8 Ag (4 at 2.95 and 4 at 2.96 Å) and 6 Sc (4 at 3.40 and 2 at 3.43 Å)", "Sc2": "4 Ga at 2.91 Å, 4 Ag at 2.94 Å and 6 Sc (1 at 3.28, 4 at 3.40 and 1 at 3.43 Å)", "Ag1": "8 Sc at 2.95 Å and 6 Ag (4 at 3.40 and 2 at 3.45 Å)", "Ag2": "8 Sc (4 at 2.94 and 4 at 2.96 Å), 1 Ga at 3.34 Å and 5 Ag (4 at 3.40 and 1 at 3.45 Å)", "Ga": "8 Sc at 2.91 Å and 2 Ag at 3.34 Å"}, "shortest_distances_of_other_pairs_Å": {"Ga–Ga": 3.4}, "lowest_mixture_of_other_formulas": [{"formula": "ScAg", "space_group": "Pm-3m", "share_of_atoms": 0.5, "formation_energy_eV_per_atom": -0.266, "structure_is_from": "the Materials Project"}, {"formula": "Sc3Ga2", "space_group": "I4/mcm", "share_of_atoms": 0.312, "formation_energy_eV_per_atom": -0.643, "structure_is_from": "the Materials Project"}, {"formula": "ScAg2", "space_group": "I4/mmm", "share_of_atoms": 0.188, "formation_energy_eV_per_atom": -0.292, "structure_is_from": "the Materials Project"}], "energy_above_that_mixture_meV_per_atom": 19}, "structure": {"cell": {"a": 3.401, "c": 13.569}, "sites": [["Sc", "2g", 0, 0, 0.1263], ["Sc", "2g", 0, 0, 0.379], ["Ag", "1c", 0.5, 0.5, 0], ["Ag", "2h", 0.5, 0.5, 0.2539], ["Ga", "1d", 0.5, 0.5, 0.5]], "relaxed_in": "r²SCAN", "before_relaxation": {"source": "a calculated one from the Alexandria database", "space_group": "P4/mmm", "cell": {"a": 3.404, "c": 13.753}, "sites": [["Sc", "2g", 0, 0, 0.1266], ["Sc", "2g", 0, 0, 0.3793], ["Ag", "1c", 0.5, 0.5, 0], ["Ag", "2h", 0.5, 0.5, 0.2537], ["Ga", "1d", 0.5, 0.5, 0.5]]}}, "notes_on_the_results": {"notes": ["The relaxed crystal is itself among the listed phases, one from Alexandria.", "No lower state came from starting with parallel or opposed spins."]}, "run_times": {"relaxation_and_ground_state": ["The learned potential PET-MAD, first guess at the structure, which DFT may not use (8 atoms): 12 s on 4 vCPUs (AMD EPYC).", "r²SCAN single point, 11 runs: from 6 s (8 atoms, 200 k-points, light settings) to 26 s (16 atoms, 100 k-points, spin-polarised, light settings) on 4 vCPUs (AMD EPYC), summing to 2.9 min.", "r²SCAN relaxation (8 atoms, 256 k-points, 5 steps): 20 s on 4 vCPUs (AMD EPYC).", "r²SCAN single point with band energies (8 atoms, 256 k-points, bands at 162 k-points): 11 s on 16 vCPUs (AMD EPYC).", "Together these used 16 vCPU-minutes."]}}